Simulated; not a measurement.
{"molecule": "GeMe3(NEtMe)", "what": "How (ethylmethylamino)trimethylgermane ionises, takes up an electron and breaks into ions, in the gas", "formula": "C6H17GeN", "ligands": {"Me": "methyl", "NEtMe": "ethylmethylamido"}, "about": "Each species is calculated as one molecule in vacuum, in its lowest form found. Molecules are chosen to fill series, and some have never been made.", "series": ["The ions of Ge(NEtMe)X3, in the gas", "The ions of GeMe3X, in the gas", "Ions by the loss of X from Ge(NEtMe)X3, in the gas", "Ions by the loss of Me from GeMe3X, in the gas", "Ions by the loss of NEtMe from Ge(NEtMe)X3, in the gas", "Ions by the loss of X from GeMe3X, in the gas"], "method": {"program": "PySCF 2.15.1, with density fitting. Our own code converges most of its orbitals, by direct minimisation, moves the atoms, and does some of its sums in a faster order.", "structures": "Relaxed in ωB97X-D3(BJ) and def2-TZVP (def2-SVP on C and H past 12 atoms), with core potentials beyond Kr, and with diffuse s and p functions for an anion. Differences of its forces gave the harmonic vibrations. Hirshfeld's charges and spins rest on spherical, spin-restricted Hartree–Fock atoms in their ground configurations, with fractional fillings.", "search": "A neutral's shapes, conformers and spins were searched with the learned potential OrbMol-v2, and then with DFT. Each ion was relaxed in its likely spins, first in def2-SVP, from the neutral's structure, from forms that the potential proposed and, with up to 8 atoms, from stretched and bent ones. It's the lowest form that any start reached, even if its bonds changed. Other isomers weren't searched for, and may lie lower.", "energies": "Differences of single points on those structures, with all electrons and scalar relativity (X2C), in x2c-TZVPPall with diffuse s, p and d functions (on H, x2c-TZVPall with a diffuse s). Each electronic state is the lowest found in ωB97X-D3(BJ), and the other methods start from it. Open shells are unrestricted, and so is a singlet where that was found to lower it. The main method is ωB97M-V, whose VV10 term is added after convergence, and B2GP-PLYP is a double hybrid. Each species has the spin that is lowest in ωB97M-V, unless all three other functionals put another lower. PBE0, and r²SCAN more so, tend to spread a hole or an extra electron too widely, which makes such ions too stable. An anion counts only if it holds its electron, in ωB97M-V and at its own structure, since the energy of one that doesn't depends on the basis.", "shared_terms": "Every method's value includes the same spin–orbit shift, from two-component X2C with Boettger's screening, in a split-valence basis, with 30% exact and 70% non-collinear Slater exchange, whose spin part is scaled where a transition metal's spin would otherwise change. In tests that scaling itself lowered a state by up to 0.14 eV (2% of an ionisation energy), and which states had it isn't recorded. The shift can also miss much of a degenerate level's lowering, which matters most in small radicals of heavy metals. Adiabatic values and thresholds are for 0 K, with the same unscaled zero-point energies. Vertical ones have none. An affinity is positive where the anion lies below the neutral.", "neutrals_whose_search_was_refined_in_PBE0-D3(BJ)_in_dft": ["GeMe3(NEtMe)", "GeMe2(NEtMe)", "CH3", "GeMe3", "NEtMe"]}, "checks_against_measurements": ["On 58 measured vertical ionisation energies of main-group molecules (all closed-shell, and mostly halides, hydrides and organics), ωB97M-V is off by a mean of 0.14 eV (1.3%), which passes the limit of 3% that was set beforehand, as do its trends. It had no case like this one, so this counts as unchecked.", "On 34 measured adiabatic ionisation energies of main-group molecules (mostly small hydrides, halides and alkyls, and none of Ga, In, Sn or Zn), ωB97M-V is off by a mean of 0.16 eV (1.6%), which passes the limit of 3% that was set beforehand, as do its trends. It had no case like this one, so this counts as unchecked.", "On 16 measured thresholds of dissociative ionisation (of halomethanes, three hydrides and three carbonyls), ωB97M-V is off by a mean of 0.25 eV (2.1%), which passes the limit of 3% that was set beforehand, as do its trends. It had no case like this one, so this counts as unchecked.", "Vertical affinities and the other thresholds have no check of their own."], "check_of_the_search": "120 of these molecules, of up to 25 atoms, were drawn at random and calculated again from other starts, with twice the search. Of 63 main-group ones, 59 kept their ionisation energies and adiabatic affinity within 0.05 eV (about 0.5% of an ionisation energy), and in 1 a value changed by over 0.2 eV or only one search found the ion. Of 57 with a transition metal, 54 kept their ionisation energies and adiabatic affinity within 0.05 eV (about 0.5% of an ionisation energy), and in none a value changed by over 0.2 eV or only one search found the ion.", "check_in_a_second_code": "Psi4 1.11 repeated ωB97M-V's single points for 56 small molecules drawn at random, from its own first guess and with no search for the electronic state. Of 99 adiabatic ionisation energies and affinities, 88 agree within 0.02 eV (about 0.2% of an ionisation energy, or 1% of an affinity), and 9 differ by over 0.1 eV. In 8 of those Psi4's total energies are the higher, as they would be if it stopped in a higher state. The median difference is 0.3 meV. ", "ionisation": {"vertical_ionisation_energy": {"eV": {"ωB97M-V": 7.66, "PBE0-D3(BJ)": 7.46, "r²SCAN-D4": 7.34, "B2GP-PLYP-D3(BJ)": 7.64}, "agreement": "They agree on its sign, and span 0.32 eV (4% of ωB97M-V's).", "of_which_eV": {"spin–orbit": 0.0}}, "adiabatic_ionisation_energy": {"eV": {"ωB97M-V": 7.14, "PBE0-D3(BJ)": 6.96, "r²SCAN-D4": 6.87, "B2GP-PLYP-D3(BJ)": 7.12}, "agreement": "They agree on its sign, and span 0.27 eV (4% of ωB97M-V's).", "of_which_eV": {"zero-point": 0.0, "spin–orbit": 0.0}}, "the_ion's_relaxation_from_the_neutral's_structure_in_ωB97M-V_eV": -0.53, "the_orbital_that_is_emptied_in_ωB97M-V": {"percent_on": {"N 2p": 70, "C 2p": 14, "H 1s": 12}, "rms_radius_Å": 1.7, "without_that_electron_it_is_a": "doublet"}}, "attachment": {"notes": ["At the neutral's structure, GeMe3(NEtMe)⁻ isn't bound in these calculations, so no vertical affinity is given.", "No form of GeMe3(NEtMe)⁻ was found that holds its electron and lies less than 1 eV above GeMe3(NEtMe), in ωB97X-D3(BJ) and without zero-point energy."]}, "breaking": {"a_threshold_is": "The least energy that an electron has to bring, for two parts at rest in their lowest forms. An ion can appear later than that, since no barrier or rate of breaking is calculated, and attachment happens only at the molecule's resonances, which aren't calculated either. A negative threshold means that the step gives out energy. To break a bond into neutrals or an ion pair, an electron usually has to excite the molecule first, which can take several eV more than the energy given. Only the breaks that are listed were calculated, and another, such as one within a ligand or the loss of H2 or HX, may need less.", "breaks": [{"parts": [{"species": "GeMe2(NEtMe)", "name": "(ethylmethylamido)dimethylgermanium", "spins": {"GeMe2(NEtMe)": "doublet"}, "notes": ["Its ions weren't calculated here."]}, {"species": "CH3", "name": "methyl radical", "spins": {"CH3": "doublet", "CH3⁺": "singlet", "CH3⁻": "singlet"}, "in_ωB97M-V_eV": {"adiabatic ionisation energy": 9.74, "adiabatic electron affinity": 0.05}}], "thresholds": [{"bond dissociation energy at 0 K": "GeMe3(NEtMe) → GeMe2(NEtMe) + CH3", "eV": {"ωB97M-V": 3.29, "PBE0-D3(BJ)": 3.16, "r²SCAN-D4": 2.95, "B2GP-PLYP-D3(BJ)": 3.23}, "agreement": "They agree on its sign, and span 0.34 eV (10% of ωB97M-V's).", "of_which_eV": {"zero-point": -0.2, "spin–orbit": 0.0}}, {"dissociative ionisation": "e⁻ + GeMe3(NEtMe) → GeMe2(NEtMe) + CH3⁺ + 2 e⁻", "eV": {"ωB97M-V": 13.02, "PBE0-D3(BJ)": 13.15, "r²SCAN-D4": 13.1, "B2GP-PLYP-D3(BJ)": 13.0}, "agreement": "They agree on its sign, and span 0.15 eV (1% of ωB97M-V's).", "of_which_eV": {"zero-point": -0.16, "spin–orbit": 0.0}, "dissociation_energy_of_GeMe3(NEtMe)⁺_into_these_in_ωB97M-V_eV": 5.89}, {"dissociative attachment": "e⁻ + GeMe3(NEtMe) → GeMe2(NEtMe) + CH3⁻", "eV": {"ωB97M-V": 3.24, "PBE0-D3(BJ)": 3.23, "r²SCAN-D4": 3.08, "B2GP-PLYP-D3(BJ)": 3.27}, "agreement": "They agree on its sign, and span 0.19 eV (6% of ωB97M-V's).", "of_which_eV": {"zero-point": -0.23, "spin–orbit": 0.0}}]}, {"parts": [{"species": "GeMe3", "name": "trimethylgermanium", "spins": {"GeMe3": "doublet", "GeMe3⁺": "singlet", "GeMe3⁻": "singlet"}, "in_ωB97M-V_eV": {"adiabatic ionisation energy": 6.23, "adiabatic electron affinity": 1.22}}, {"species": "NEtMe", "name": "ethylmethylaminyl radical", "spins": {"NEtMe": "doublet", "NEtMe⁺": "singlet", "NEtMe⁻": "singlet"}, "in_ωB97M-V_eV": {"adiabatic ionisation energy, to NEtMe⁺ (rearranged)": 5.19, "adiabatic electron affinity": 0.57}, "notes": ["NEtMe⁺ has 1 stretched or broken C–H bond (1.97 Å) and 1 new N–H contact at a bonding distance (1.02 Å).", "In the search's def2-SVP, the lowest form with the neutral's bonds is a triplet 3.6 eV higher, which may not be a minimum."]}], "thresholds": [{"bond dissociation energy at 0 K": "GeMe3(NEtMe) → GeMe3 + NEtMe", "eV": {"ωB97M-V": 3.19, "PBE0-D3(BJ)": 3.04, "r²SCAN-D4": 2.89, "B2GP-PLYP-D3(BJ)": 3.25}, "agreement": "They agree on its sign, and span 0.36 eV (11% of ωB97M-V's).", "of_which_eV": {"zero-point": -0.16, "spin–orbit": 0.0}}, {"dissociative ionisation": "e⁻ + GeMe3(NEtMe) → GeMe3⁺ + NEtMe + 2 e⁻", "eV": {"ωB97M-V": 9.43, "PBE0-D3(BJ)": 9.3, "r²SCAN-D4": 9.25, "B2GP-PLYP-D3(BJ)": 9.5}, "agreement": "They agree on its sign, and span 0.25 eV (3% of ωB97M-V's).", "of_which_eV": {"zero-point": -0.16, "spin–orbit": 0.0}, "dissociation_energy_of_GeMe3(NEtMe)⁺_into_these_in_ωB97M-V_eV": 2.29}, {"dissociative ionisation": "e⁻ + GeMe3(NEtMe) → GeMe3 + NEtMe⁺ (rearranged) + 2 e⁻", "eV": {"ωB97M-V": 8.38, "PBE0-D3(BJ)": 8.31, "r²SCAN-D4": 8.26, "B2GP-PLYP-D3(BJ)": 8.42}, "agreement": "They agree on its sign, and span 0.16 eV (2% of ωB97M-V's).", "of_which_eV": {"zero-point": -0.03, "spin–orbit": 0.0}, "dissociation_energy_of_GeMe3(NEtMe)⁺_into_these_in_ωB97M-V_eV": 1.25}, {"dissociative attachment": "e⁻ + GeMe3(NEtMe) → GeMe3⁻ + NEtMe", "eV": {"ωB97M-V": 1.97, "PBE0-D3(BJ)": 1.94, "r²SCAN-D4": 1.76, "B2GP-PLYP-D3(BJ)": 2.09}, "agreement": "They agree on its sign, and span 0.33 eV (17% of ωB97M-V's).", "of_which_eV": {"zero-point": -0.23, "spin–orbit": 0.0}}, {"dissociative attachment": "e⁻ + GeMe3(NEtMe) → GeMe3 + NEtMe⁻", "eV": {"ωB97M-V": 2.62, "PBE0-D3(BJ)": 2.54, "r²SCAN-D4": 2.39, "B2GP-PLYP-D3(BJ)": 2.68}, "agreement": "They agree on its sign, and span 0.29 eV (11% of ωB97M-V's).", "of_which_eV": {"zero-point": -0.24, "spin–orbit": 0.0}}, {"ion pair": "e⁻ + GeMe3(NEtMe) → GeMe3⁻ + NEtMe⁺ (rearranged) + e⁻", "eV": {"ωB97M-V": 7.16, "PBE0-D3(BJ)": 7.21, "r²SCAN-D4": 7.13, "B2GP-PLYP-D3(BJ)": 7.26}, "agreement": "They agree on its sign, and span 0.13 eV (2% of ωB97M-V's).", "of_which_eV": {"zero-point": -0.1, "spin–orbit": 0.0}}]}], "notes": ["Some or all of the channels that give an ion of GeMe2(NEtMe) are missing here, and they may need much less than those given."]}, "structures": [{"species": "GeMe3(NEtMe)", "spin": "singlet", "in_ωB97X-D3(BJ)": {"parts": [{"part": "Ge", "count": 1, "Hirshfeld_charge_e": 0.43}, {"part": "Me", "count": 2, "distances_Å": {"Ge–C": 1.948}, "Hirshfeld_charge_e": -0.09}, {"part": "Me", "count": 1, "distances_Å": {"Ge–C": 1.958}, "Hirshfeld_charge_e": -0.1}, {"part": "NEtMe", "count": 1, "distances_Å": {"Ge–N": 1.85}, "Hirshfeld_charge_e": -0.15}], "angles_degrees": {"C–Ge–C": [109, 110, 111], "C–Ge–N": [107, 108, 112]}, "zero_point_energy_eV": 6.032, "atoms_Å": "Ge 0.000 0.000 0.000; C 1.427 -0.969 -0.905; H 1.164 -2.035 -0.973; H 2.379 -0.885 -0.361; H 1.571 -0.584 -1.926; C -0.193 -0.632 1.843; H 0.759 -0.564 2.390; H -0.526 -1.681 1.855; H -0.942 -0.030 2.380; C -1.698 -0.244 -0.926; H -2.509 0.300 -0.420; H -1.969 -1.311 -0.951; H -1.624 0.124 -1.960; C 2.529 2.031 1.296; C 1.803 2.212 -0.042; N 0.407 1.803 -0.062; C -0.481 2.683 0.675; H 3.565 2.404 1.235; H 2.024 2.576 2.108; H 2.571 0.967 1.582; H 2.343 1.652 -0.823; H 1.855 3.276 -0.342; H -1.529 2.380 0.521; H -0.303 2.700 1.770; H -0.385 3.722 0.310"}}, {"species": "GeMe3(NEtMe)⁺", "spin": "doublet", "⟨S²⟩_in_ωB97M-V": 0.75, "starts_relaxed": {"by the learned potential": 28, "by DFT": 3}, "in_ωB97X-D3(BJ)": {"parts": [{"part": "Ge", "count": 1, "Hirshfeld_charge_e": 0.49, "Hirshfeld_spin": 0.02}, {"part": "Me", "count": 3, "distances_Å": {"Ge–C": 1.928}, "Hirshfeld_charge_e": 0.0, "Hirshfeld_spin": 0.0}, {"part": "NEtMe", "count": 1, "distances_Å": {"Ge–N": 1.981}, "Hirshfeld_charge_e": 0.51, "Hirshfeld_spin": 0.94}], "angles_degrees": {"C–Ge–C": [115, 116], "C–Ge–N": [102, 105]}, "zero_point_energy_eV": 6.033, "atoms_Å": "Ge 0.000 0.000 0.000; C -1.441 0.967 0.841; H -1.830 0.447 1.727; H -1.047 1.941 1.170; H -2.263 1.161 0.137; C 0.580 0.721 -1.695; H 1.009 1.719 -1.516; H 1.356 0.100 -2.163; H -0.265 0.834 -2.388; C 1.421 -0.571 1.179; H 2.127 -1.238 0.665; H 1.023 -1.080 2.068; H 1.977 0.319 1.511; C -1.922 -2.790 1.364; C -2.088 -2.181 -0.039; N -0.803 -1.731 -0.532; C -0.068 -2.638 -1.372; H -1.241 -3.654 1.345; H -2.905 -3.132 1.718; H -1.535 -2.050 2.080; H -2.506 -2.924 -0.736; H -2.762 -1.313 0.009; H -0.543 -2.654 -2.372; H -0.121 -3.663 -0.968; H 0.978 -2.323 -1.480"}}], "run_times": ["ωB97X-D3(BJ) relaxations of a neutral species, with its vibrations, and its single points in four functionals and with spin–orbit coupling, and its ions at that structure, its Hartree–Fock orbitals and its dipole in small fields, in PySCF (25 atoms): 1,343 s on 8 vCPUs (AMD EPYC).", "search over the ions' shapes, conformers and spins, with the learned potential OrbMol-v2, 4 runs (4 to 25 atoms): 24 to 143 s each on 4 vCPUs (AMD EPYC).", "ωB97X-D3(BJ) relaxations of a cation, with its vibrations, and its single points in four functionals and with spin–orbit coupling, in PySCF (25 atoms): 1,937 s on 8 vCPUs (AMD EPYC).", "ωB97X-D3(BJ) relaxations of an anion, in PySCF (25 atoms): 1,173 s on 8 vCPUs (AMD EPYC).", "ωB97X-D3(BJ) relaxations of a neutral species, with its vibrations, and its single points in four functionals and with spin–orbit coupling, in PySCF (21 atoms): 943 s on 8 vCPUs (AMD EPYC).", "ωB97X-D3(BJ) relaxations of a neutral species, with its vibrations, and its single points in four functionals and with spin–orbit coupling, and its ions at that structure, its Hartree–Fock orbitals and its dipole in small fields, in PySCF, 3 runs (4 to 13 atoms): 35 to 809 s each on 4 vCPUs (AMD EPYC).", "ωB97X-D3(BJ) relaxations of a cation, with its vibrations, and its single points in four functionals and with spin–orbit coupling, in PySCF, 3 runs (4 to 13 atoms): 17 to 528 s each on 4 vCPUs (AMD EPYC).", "ωB97X-D3(BJ) relaxations of an anion, with its vibrations, and its single points in four functionals and with spin–orbit coupling, in PySCF, 3 runs (4 to 13 atoms): 29 to 595 s each on 4 vCPUs (AMD EPYC)."]}